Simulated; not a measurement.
{"series": "The ions of P(NiPr2)X2, in the gas", "what_changes": "the ligand X", "about": "These values are gathered from the members' own records, and the series may have further members that aren't given here. A pair of members is compared in the methods that have both. The methods disagree on it if two put it in opposite orders, each by more than any stated margin, and it's otherwise too close to tell if one is within that margin. Signs are counted likewise. A percentage is null where the mean size is within the margin. Agreement between methods doesn't show that they're right.", "quantities": [{"quantity": "the vertical ionisation energy, in eV", "methods_and_checks": ["Single points in PySCF, in a triple-zeta basis with diffuse functions (quadruple zeta for CCSD(T)), on ωB97X-D3(BJ) structures, with a shared spin–orbit shift and, unless the value is vertical, zero-point energy. A member may never have been made. The check that follows covers only the members that are marked as within it. On 58 measured vertical ionisation energies of main-group molecules (all closed-shell, and mostly halides, hydrides and organics), ωB97M-V is off by a mean of 0.14 eV (1.3%), which passes the limit of 3% that was set beforehand, as do its trends."], "members": [{"member": "PH2(NiPr2) (X = H)", "ωB97M-V": 8.13, "PBE0-D3(BJ)": 7.95, "r²SCAN-D4": 7.85, "B2GP-PLYP-D3(BJ)": 8.1, "CCSD(T)": 8.19}, {"member": "PMe2(NiPr2) (X = Me)", "ωB97M-V": 7.77, "PBE0-D3(BJ)": 7.56, "r²SCAN-D4": 7.45, "B2GP-PLYP-D3(BJ)": 7.73}, {"member": "PCl2(NiPr2) (X = Cl)", "ωB97M-V": 8.85, "PBE0-D3(BJ)": 8.64, "r²SCAN-D4": 8.5, "B2GP-PLYP-D3(BJ)": 8.83}], "agreement": {"margin": 0.05, "all methods": {"on_each_member's_sign": {"agree": 3, "disagree": 0}, "on_each_pair's_order": {"agree": 3, "disagree": 0}}, "PBE0-D3(BJ) against ωB97M-V": {"on_each_member's_sign": {"agree": 3, "disagree": 0}, "on_each_pair's_order": {"agree": 3, "disagree": 0}, "mean_difference": -0.2, "mean_absolute_difference_as_percent_of_the_mean_size": 2.4, "mean_absolute_difference_in_changes_between_members_as_percent_of_their_mean_size": 2.8}, "r²SCAN-D4 against ωB97M-V": {"on_each_member's_sign": {"agree": 3, "disagree": 0}, "on_each_pair's_order": {"agree": 3, "disagree": 0}, "mean_difference": -0.317, "mean_absolute_difference_as_percent_of_the_mean_size": 3.8, "mean_absolute_difference_in_changes_between_members_as_percent_of_their_mean_size": 6.5}, "B2GP-PLYP-D3(BJ) against ωB97M-V": {"on_each_member's_sign": {"agree": 3, "disagree": 0}, "on_each_pair's_order": {"agree": 3, "disagree": 0}, "mean_difference": -0.03, "mean_absolute_difference_as_percent_of_the_mean_size": 0.4, "mean_absolute_difference_in_changes_between_members_as_percent_of_their_mean_size": 1.9}}}, {"quantity": "the adiabatic ionisation energy, in eV", "methods_and_checks": ["Single points in PySCF, in a triple-zeta basis with diffuse functions (quadruple zeta for CCSD(T)), on ωB97X-D3(BJ) structures, with a shared spin–orbit shift and, unless the value is vertical, zero-point energy. A member may never have been made. Each ion has the lowest form that any start reached. Other isomers weren't searched for, and may lie lower. The check that follows covers only the members that are marked as within it. On 34 measured adiabatic ionisation energies of main-group molecules (mostly small hydrides, halides and alkyls, and none of Ga, In, Sn or Zn), ωB97M-V is off by a mean of 0.16 eV (1.6%), which passes the limit of 3% that was set beforehand, as do its trends."], "members": [{"member": "PH2(NiPr2) (X = H)", "note": "In ωB97M-V the form found of PH2(NiPr2)⁺ lies 0.09 eV above PH2 and NiPr2⁺ (rearranged), so it's at best metastable, and a loose complex of those would be lower.", "ωB97M-V": 7.46, "PBE0-D3(BJ)": 7.28, "r²SCAN-D4": 7.15, "B2GP-PLYP-D3(BJ)": 7.37, "CCSD(T)": 7.48}, {"member": "PMe2(NiPr2) (X = Me)", "ωB97M-V": 7.05, "PBE0-D3(BJ)": 6.83, "r²SCAN-D4": 6.74, "B2GP-PLYP-D3(BJ)": 6.91}, {"member": "PCl2(NiPr2) (X = Cl)", "note": "In ωB97M-V the form found of PCl2(NiPr2)⁺ lies 0.68 eV above PCl2 and NiPr2⁺ (rearranged), so it's at best metastable, and a loose complex of those would be lower.", "ωB97M-V": 8.41, "PBE0-D3(BJ)": 8.17, "r²SCAN-D4": 8.06, "B2GP-PLYP-D3(BJ)": 8.29}], "agreement": {"margin": 0.05, "all methods": {"on_each_member's_sign": {"agree": 3, "disagree": 0}, "on_each_pair's_order": {"agree": 3, "disagree": 0}}, "PBE0-D3(BJ) against ωB97M-V": {"on_each_member's_sign": {"agree": 3, "disagree": 0}, "on_each_pair's_order": {"agree": 3, "disagree": 0}, "mean_difference": -0.213, "mean_absolute_difference_as_percent_of_the_mean_size": 2.8, "mean_absolute_difference_in_changes_between_members_as_percent_of_their_mean_size": 4.4}, "r²SCAN-D4 against ωB97M-V": {"on_each_member's_sign": {"agree": 3, "disagree": 0}, "on_each_pair's_order": {"agree": 3, "disagree": 0}, "mean_difference": -0.323, "mean_absolute_difference_as_percent_of_the_mean_size": 4.2, "mean_absolute_difference_in_changes_between_members_as_percent_of_their_mean_size": 2.9}, "B2GP-PLYP-D3(BJ) against ωB97M-V": {"on_each_member's_sign": {"agree": 3, "disagree": 0}, "on_each_pair's_order": {"agree": 3, "disagree": 0}, "mean_difference": -0.117, "mean_absolute_difference_as_percent_of_the_mean_size": 1.5, "mean_absolute_difference_in_changes_between_members_as_percent_of_their_mean_size": 3.7}}}, {"quantity": "the peak of the total cross section for ionisation by electrons, in Å²", "methods_and_checks": ["The binary-encounter-Bethe (BEB) model, on PySCF's Hartree–Fock orbitals with its threshold moved to DFT's ionisation energy, or on G₀W₀'s levels from ωB97X-D3(BJ). Both have core potentials beyond Ne. On 13 measured peak cross sections of main-group molecules (etchants, CO2 and halides of Si, Ga, Ge and Sn), BEB on Hartree–Fock's levels is off by a mean of 1.54 Å² (20.6%), and it misses the limits that were set beforehand (20% in values, 50% in their differences, and 85% of those with the right sign). On those 13, BEB on G₀W₀'s levels is off by 22.7%, and misses the limits too. On 7 more (alcohols, oxides of nitrogen and C2H2), which are too few to judge, the two are off by 12.5% and 20.6%, or 16.1% and 19.5% with a rough value for SiMe4."], "members": [{"member": "PH2(NiPr2) (X = H)", "BEB on Hartree–Fock's levels": 22.1, "BEB on G₀W₀'s levels": 24.6}, {"member": "PMe2(NiPr2) (X = Me)", "BEB on Hartree–Fock's levels": 27.5, "BEB on G₀W₀'s levels": 30.9}, {"member": "PCl2(NiPr2) (X = Cl)", "BEB on Hartree–Fock's levels": 26.5, "BEB on G₀W₀'s levels": 30.0}], "agreement": {"BEB on G₀W₀'s levels against BEB on Hartree–Fock's levels": {"on_each_member's_sign": {"agree": 3, "disagree": 0}, "on_each_pair's_order": {"agree": 3, "disagree": 0}, "mean_difference": 3.13, "mean_absolute_difference_as_percent_of_the_mean_size": 12.4, "mean_absolute_difference_in_changes_between_members_as_percent_of_their_mean_size": 18.5}}}, {"quantity": "the mean static electronic polarisability, in Å³", "methods_and_checks": ["ωB97M-V without its VV10 term, in PySCF, with all electrons in x2c-TZVPPall and diffuse functions. The polarisability is the electronic part alone, from the dipole in small static fields. The check that follows covers only the members that are marked as within it. On 16 measured polarisabilities (of hydrides, halides, three metallocenes and OsO4), ωB97M-V is off by a mean of 0.31 Å³ (3.6%), which passes the limit of 6% that was set beforehand, as do its trends."], "members": [{"member": "PH2(NiPr2) (X = H)", "ωB97M-V": 16.4}, {"member": "PMe2(NiPr2) (X = Me)", "ωB97M-V": 20.0}, {"member": "PCl2(NiPr2) (X = Cl)", "ωB97M-V": 20.2}]}]}